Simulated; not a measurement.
{"formula": "CaPtCd", "space_group": "Pnma", "property": "plasma frequency and Fermi velocity", "method": {"name": "r²SCAN", "program": "The DFT code and BoltzTraP2 26.3.1", "known_error": "In our tests on 28 metals, its plasma frequencies missed the measured ones by 13% in the median and were mostly too high, most of all in the magnets Fe and FeSn, at 1.7 and 2.6 times the measured."}, "notes": ["BoltzTraP2 interpolated the bands from 2360 irreducible k-points. The sums over the Fermi surface are at 300 K, without spin–orbit coupling. The plasma frequency is Drude's, unscreened. All electrons are taken to have one mean free path λ, which isn't calculated. Correlations that make electrons heavier are left out."], "values": {"plasma_frequency_eV": 4.44, "rms_fermi_velocity_1e5_m_per_s": 6.84, "resistivity_times_mean_free_path_1e-16_ohm_m2": 17.9, "lowest_plasma_frequency_eV": 4.24, "highest_plasma_frequency_eV": 4.56, "resistivity_times_mean_free_path_along_best_axis_1e-16_ohm_m2": 17.1, "resistivity_times_mean_free_path_along_worst_axis_1e-16_ohm_m2": 19.5}, "structure": {"cell": {"a": 7.241, "b": 4.298, "c": 8.513}, "sites": [["Ca", "4c", 0.0348, 0.25, 0.1772], ["Pt", "4c", 0.2586, 0.25, 0.8723], ["Cd", "4c", 0.142, 0.25, 0.5633]], "relaxed_in": "r²SCAN", "starting_structure": "a calculated one from the Materials Project"}, "ground_state": {"method": "r²SCAN", "program": "dft", "energy_above_hull_meV_per_atom": 0, "magnetic_order": "none"}, "notes_on_the_results": {"notes": ["The plasma frequency is 4.56 eV along b, 4.53 along c and 4.24 along a, with a root mean square of 4.44. On their own k-mesh, these sums have 0.36 states per eV and atom at the Fermi level.", "The resistivity times λ is 17.1 × 10⁻¹⁶ Ω m² along c, 17.3 along b and 19.5 along a, with a harmonic mean of 17.9."]}, "run_times": {"this_property": ["r²SCAN single point with band energies, 10 runs (12 atoms, 168 k-points): from 14 s (bands at 60 k-points) to 1.7 min (bands at 1,180 k-points) on 16 vCPUs (AMD EPYC), summing to 6.7 min.", "BoltzTraP2, band interpolation and Boltzmann transport, 5 runs (12 atoms, 6 bands): from 6 s (60 irreducible k-points) to 32 s (2,360 irreducible k-points) on 4 vCPUs (Intel Xeon), summing to 60 s.", "Together these used 1.9 vCPU-hours."]}}